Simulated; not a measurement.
{"formula": "NbOI3", "space_group": "C2", "property": "Pockels effect", "method": {"name": "r²SCAN perturbation theory for χ⁽²⁾, the Raman tensors and the Born charges, and r²SCAN+rVV10 finite displacements for the vibrations at Γ, in a clamped cell at 0 K and at low optical frequency", "program": "The DFT code, with our own scripts for combining those by Veithen, Gonze and Ghosez's formula", "known_error": "In our tests on three crystals whose gaps in r²SCAN are under 1.5 eV, CdSe's r was 0.9 times the measured one, GaAs's 1.4 times, and CuCl's had the wrong sign."}, "notes": ["r is in Voigt's notation, with x along a, y along b and z normal to both. Symmetry gives the entries that aren't listed, and all change sign in the inverted crystal.", "Each largest value is over all polarisations of the light and directions of the field. The field's sense, which isn't given, is the one that makes r positive, and its parts' signs follow that.", "A field E changes the refractive index n by −n³rE/2.", "The electrons' and the ions' parts are given for the six largest entries only.", "The values leave out spin–orbit coupling."], "caution": "The crystal's structure or ground state is in some doubt; see the notes after the results.", "structure": {"cell": {"a": 14.592, "b": 3.929, "c": 12.611, "beta": 120.01}, "sites": [["Nb", "4c", 0.1238, 0, 0.1963], ["O", "4c", 0.1176, 0.5421, 0.1869], ["I", "4c", 0.1048, 0.0567, 0.9548], ["I", "4c", 0.1082, 0.0491, 0.3974], ["I", "4c", 0.1671, 0.5501, 0.7093]], "relaxed_in": "r²SCAN+rVV10", "starting_structure": "a calculated one from the Materials Project"}, "values": {"largest_r_pm_per_V": 24.1, "largest_n3r_pm_per_V": 363, "largest_n3r_over_the_permittivity_along_the_field_pm_per_V": 33.1, "of_the_largest_r": {"light_polarised": "along b", "field": "along b", "electrons_part_pm_per_V": 3.61, "ions_part_pm_per_V": 20.5, "clamped_permittivity_along_the_field": 11.0, "vibrations_that_give_most": [{"frequency_cm-1": 576, "part_pm_per_V": 13.6, "kinetic_energy": "90% on O"}, {"frequency_cm-1": 104, "part_pm_per_V": 5.57, "kinetic_energy": "63% on Nb and 31% on I"}]}, "r_pm_per_V": {"r22": -24.1, "r32": -4.74, "r12": -3.95, "r43": -2.62, "r61": -2.04, "r52": -0.52, "r63": -0.39, "r41": -0.14}, "electrons_parts_pm_per_V": {"r22": -3.61, "r32": -1.49, "r12": -1.49, "r43": -1.64, "r61": -1.63, "r52": 0.0}, "ions_parts_pm_per_V": {"r22": -20.5, "r32": -3.25, "r12": -2.46, "r43": -0.98, "r61": -0.41, "r52": -0.53}, "refractive_indices_for_light_polarised": {"along b": 2.47, "at θ = 57° from z and φ = 0° from x": 2.577, "at θ = 33° from z and φ = 180° from x": 2.6}}, "ground_state": {"method": "r²SCAN+rVV10", "program": "dft", "energy_above_hull_meV_per_atom": 1, "magnetic_order": "none"}, "notes_on_the_results": {"notes": ["The electrons' response keeps r²SCAN's own gap, which is about 1.0 eV on its k-mesh, though a mesh can miss the band edges. The cell is clamped, as above its acoustic resonances, so the part that a piezoelectric strain adds is left out.", "The product n³r is largest for about the same light and field as r.", "The ratio of n³r to the clamped permittivity along the field is largest for about the same light and field as r.", "The remaining notes are on the crystal's structure and ground state.", "At its size, the gap in r²SCAN+rVV10 is typically 20 to 40% too narrow, by our tests, and can be under half the real one."]}, "run_times": {"this_property": ["r²SCAN DFPT Raman tensors and χ⁽²⁾ with their ground state (10 atoms, 72 k-points, 243-point k-mesh for the density and further k-points of its own for the field's response): 2.4 min on 16 vCPUs (AMD EPYC).", "r²SCAN+rVV10 finite-difference Γ-point phonons with their ground state (10 atoms, 108 k-points): 3.5 min on 16 vCPUs (AMD EPYC).", "r²SCAN DFPT permittivity and Born charges with their ground state (10 atoms, 108 k-points, further k-points of its own for the field's response): 50 s on 16 vCPUs (AMD EPYC).", "Together these used 1.8 vCPU-hours."]}}